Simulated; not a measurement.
{"formula": "LiTlMoO4", "space_group": "Cm", "property": "band gap", "method": {"name": "HSE06, without phonons or spin–orbit coupling, but for the values that name the coupling", "program": "dft"}, "notes": ["HSE06's band edges were sought on its k-mesh, at points where the ground state's bands lie at or near their edges, and where its own levels pointed to a narrower gap. So a place that symmetry doesn't fix is usually taken from those bands, and is only rough.", "The change that spin–orbit coupling makes to the gap is from HSE06 made self-consistent with it.", "Coordinates of k are in the reciprocal axes of the conventional cell."], "values": {"band_gap_eV": 4.71, "gap_type": "indirect", "valence_top_at": "near k = (0, 0.67, 0)", "conduction_bottom_at": "zone-boundary point k = (1, 0, −0.5)", "least_direct_gap_eV": 5.06, "least_direct_gap_at": "zone-boundary point k = (0, 0, 0.5)", "band_gap_with_spin_orbit_eV": 4.57, "least_direct_gap_with_spin_orbit_eV": 4.99}, "structure": {"cell": {"a": 9.497, "b": 5.845, "c": 5.339, "beta": 122.35}, "sites": [["Li", "2a", 0, 0, 0], ["Tl", "2a", 0.2541, 0, 0.7334], ["Mo", "2a", 0.7519, 0, 0.2561], ["O", "2a", 0.7868, 0, 0.9636], ["O", "2a", 0.9468, 0, 0.5992], ["O", "4b", 0.138, 0.2522, 0.2313]], "relaxed_in": "r²SCAN", "starting_structure": "a calculated one from the Open Quantum Materials Database"}, "ground_state": {"method": "r²SCAN", "program": "dft", "energy_above_hull_meV_per_atom": 1, "band_gap_eV": 3.94, "band_gap_with_spin_orbit_eV": 3.81, "magnetic_order": "none"}, "notes_on_the_results": {"notes": ["The remaining notes are on the crystal's structure and ground state.", "The crystal's relaxation began in space group Cc with 14 atoms in the primitive cell, and ended within 0.03 Å of the higher symmetry of space group Cm."], "on_the_method": {"known_error": "In our tests on 35 oxides of early transition metals to which it gave over 4 eV, HSE06's gap was always wider than the measured one, mostly an edge of absorption, by 1.0 eV on average."}}, "run_times": {"this_property": ["HSE06 single point with band energies, 2 runs (7 atoms): 8 s (48 k-points, bands at 2 k-points) and 12 s (3×3×3 k-mesh, bands at 3 k-points) on 16 vCPUs.", "HSE06+SOC single point with band energies (7 atoms, 3×3×3 k-mesh, bands at 3 k-points): 75 s on 16 vCPUs (AMD EPYC).", "Together these used 25 vCPU-minutes."]}}